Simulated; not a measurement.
{"formula": "La3ONS2", "space_group": "C2/m", "property": "point defect", "of": {"defect": "C on N's site"}, "method": {"name": "HSE06 supercell at one k-point, with the atoms held where r²SCAN left them after a search in PBEsol, and corrected for its size", "program": "VASP 6.6.1, with our DFT code for the band gap and the permittivities, and pydefect 0.10.1 for the correction"}, "notes": ["Charges from +3 to −1 were calculated, in a supercell of 56 atoms whose images lie 10.0 Å apart. There, at one mean-value k-point, away from Γ, VASP relaxed 17 defect structures with PBEsol, and then, with r²SCAN, the best at each charge that the defect held. A relaxation stops, often at its first step in the second functional, once it is predicted to gain under 4 meV more in the first or 8 meV in the second, and that gain is counted. One that runs out of steps may have up to 50 meV left. The size correction (after Kumagai and Oba) uses a static permittivity of 15.0 to 19.7 by axis.", "Each charge's spin was chosen at a k-point that splits degenerate levels, and in PBEsol unless another came close there, so a higher one may be the true one. Only the nearest neighbours are listed, so longer bonds may be left out.", "The remaining notes are on the crystal's structure and ground state.", "The gap in r²SCAN is typically 20 to 30% too narrow, by our tests."], "caution": "Some of these results are doubtful; see the notes after them.", "structure": {"cell": {"a": 15.88, "b": 4.091, "c": 10.07, "beta": 97.78}, "sites": [["La", "4i", 0.0447, 0, 0.2696], ["La", "4i", 0.2014, 0, 0.6706], ["La", "4i", 0.3854, 0, 0.0481], ["O", "4i", 0.4663, 0, 0.8565], ["N", "4i", 0.1013, 0, 0.8105], ["S", "4i", 0.2108, 0, 0.1552], ["S", "4i", 0.369, 0, 0.5235]], "relaxed_in": "r²SCAN", "starting_structure": "a calculated one, made by putting other elements into a structure from the Materials Project or the Crystallography Open Database and relaxing it with the learned potential PET-OMat"}, "values": {"host_band_gap_eV": 2.93, "stable_charges": [2, 1, 0, -1], "transition_levels": [{"charges": "+2/+1", "above_valence_band_eV": 0.73, "below_conduction_band_eV": 2.2}, {"charges": "+1/0", "above_valence_band_eV": 1.16, "below_conduction_band_eV": 1.77}, {"charges": "0/-1", "above_valence_band_eV": 1.84, "below_conduction_band_eV": 1.09}]}, "ground_state": {"method": "r²SCAN", "program": "our DFT code", "energy_above_hull_meV_per_atom": 4, "magnetic_order": "none"}, "notes_on_the_results": {"notes": ["VASP then ran HSE06 on five of the defect's structures and on the perfect cell, with the atoms held. Those are the states that were stable in r²SCAN or might become so, and the hybrid hasn't tested any other charge. The valence-band top is the perfect cell's highest level, moved by r²SCAN's step from its k-point to the true top, and the gap of 2.9 eV is HSE06's by our DFT code.", "As the Fermi level rises through the gap, the defect's charge goes from +2 to +1, then 0, then −1. (+2/+1) lies 0.73 eV above the valence-band top and 2.20 eV below the conduction-band bottom. (+1/0) lies 1.16 eV above the valence-band top and 1.77 eV below the conduction-band bottom. (0/−1) lies 1.84 eV above the valence-band top and 1.09 eV below the conduction-band bottom.", "Counting from the valence-band top, the study from r²SCAN's energies, in the same gap, has (+2/+1) at 0.77 eV; (+1/0) at 1.13 eV; (0/−1) at 1.85 eV.", "At a charge of −1, it has 4 La at 2.29 to 2.46 Å, where N had 4 La at 2.26 to 2.49 Å. At a charge of 0, with one unpaired electron and 58% of the atoms' spin on one C, it has 4 La at 2.34 to 2.60 Å, where N had 4 La at 2.26 to 2.49 Å. At a charge of +1, with two unpaired electrons and 65% of the atoms' spin on one C, it has 4 La at 2.41 to 2.67 Å, where N had 4 La at 2.26 to 2.49 Å. At a charge of +2, with three unpaired electrons and 71% of the atoms' spin on one C, it has 4 La at 2.59 to 2.71 Å and 2 O at 3.03 Å, where N had 4 La at 2.26 to 2.49 Å and 2 O at 3.04 Å.", "Much of the conduction-band bottom lies on La, whose 4f levels r²SCAN misplaces, so the defect's levels are less sure than usual.", "HSE06 often makes so wide a gap too narrow, by a few tenths of an eV or, in the widest, by over 2 eV, so levels may lie further from one edge or both than is given, and one just inside the true gap may be missed."], "on_the_method": {"known_error": "Only two deep acceptors' levels were checked, which were 0.06 and 0.13 eV deeper than measured."}}, "run_times": {"this_property": ["Our DFT code, r²SCAN single point (14 atoms, 36 k-points): 15 s on 4 vCPUs (Intel Xeon).", "Our DFT code, HSE06 single point with band energies (14 atoms, 36 k-points, bands at 3 k-points): 3.4 min on 16 vCPUs (Intel Xeon).", "Our DFT code, r²SCAN single point with band energies (14 atoms, 60 k-points, bands at 4 k-points): 25 s on 4 vCPUs (Intel Xeon).", "Our DFT code, r²SCAN DFPT Γ-point phonons, permittivity and Born charges with their ground state (14 atoms, 60 k-points, further k-points of its own for the field's response): 52 s on 16 vCPUs (AMD EPYC).", "pydefect, finite-size charge corrections, 28 runs: 2 to 4 s each on 4 vCPUs, summing to 65 s.", "Its runs, timed or not, include those on the perfect crystal, and the semilocal search for the defect's structures."]}}